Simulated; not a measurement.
{"material": "amorphous Zr₆₀Nb₄₀ oxide", "nominal_atomic_percent": {"Nb": 12.5, "O": 68.75, "Zr": 18.75}, "how_its_cells_were_made": "The learned potential PET-MAD-S 1.6 cooled 6 melts of about 96 atoms (starting temperature 3400 to 4200 K) at 74 to 92 K/ps, with its pressure corrected to DFT's, to 45% of their starting temperature, and then to 300 K in a few ps. VASP, in r²SCAN+rVV10 without spin, then relaxed each glass's atoms and volume at 0 K. Springs kept the hot anions from pairing. So fast a quench leaves more disorder than a real glass has, and the composition may really crystallise or unmix.", "cell": "Number 3 of 6. One cell's values scatter about the glass's.", "atoms_in_the_cell": {"Nb": 12, "O": 66, "Zr": 18}, "structure": {"method": "A learned potential's quench, last relaxed in r²SCAN+rVV10 by our DFT code.", "cubic_cell_side_angstrom": 10.702, "positions_angstrom": {"Nb": [[2.63, 7.28, 8.46], [5.76, 5.46, 9.63], [4.87, 9.92, 6.86], [2.76, 8.55, 1.1], [1.07, 8.97, 4.17], [5.29, 2.14, 4.3], [7.01, 3.98, 7.02], [10.03, 5.88, 4.31], [7.18, 0.17, 0.38], [8.35, 3.28, 3.21], [8.5, 3.7, 10.39], [4.41, 5.4, 5.78]], "O": [[3.75, 8.67, 8.03], [0.85, 7.11, 4.1], [8.97, 9.23, 6.24], [0.9, 0.6, 2.12], [7.89, 5.13, 3.6], [2.45, 10.11, 0.06], [5.7, 6.71, 5.8], [2.66, 6.62, 1.84], [6.69, 10.06, 2.05], [2.88, 1.86, 1.1], [9.58, 3.8, 8.61], [8.99, 10.33, 1.33], [9.17, 0.51, 7.8], [10.2, 4.03, 0.39], [3.9, 0.63, 7.84], [6.99, 3.91, 9.02], [4.33, 3.25, 9.79], [3.23, 3.54, 6.59], [4.66, 3.22, 2.95], [6.44, 7.02, 9.07], [2.0, 4.36, 0.93], [10.0, 9.17, 9.65], [7.34, 9.51, 9.95], [8.77, 7.3, 4.47], [8.34, 7.6, 1.36], [1.63, 2.81, 3.22], [3.78, 5.43, 4.05], [9.77, 3.86, 4.49], [8.89, 7.36, 7.91], [5.73, 3.8, 5.46], [0.54, 2.47, 6.44], [1.5, 0.51, 4.75], [4.56, 8.65, 1.42], [1.05, 0.24, 7.77], [5.46, 0.75, 10.58], [2.08, 7.49, 10.28], [9.79, 2.38, 2.44], [2.08, 2.4, 8.71], [2.77, 9.43, 3.06], [3.91, 5.98, 9.46], [4.79, 0.55, 3.17], [4.26, 9.28, 5.28], [0.22, 1.39, 10.35], [10.41, 5.62, 2.43], [10.1, 9.47, 3.67], [7.68, 5.6, 10.62], [0.86, 7.59, 7.94], [5.83, 0.77, 5.94], [0.0, 5.66, 6.07], [7.82, 2.43, 6.64], [6.33, 7.5, 3.01], [1.06, 9.02, 5.95], [8.15, 1.86, 10.46], [3.08, 6.13, 6.92], [5.24, 4.8, 7.72], [1.42, 5.27, 8.87], [7.61, 3.76, 1.52], [3.55, 1.73, 4.96], [7.12, 1.98, 3.72], [8.0, 5.44, 6.56], [6.56, 9.23, 7.19], [7.06, 9.42, 4.55], [9.18, 0.98, 4.76], [10.08, 6.48, 10.06], [5.31, 5.44, 1.0], [0.77, 8.44, 1.53]], "Zr": [[0.11, 2.0, 4.47], [3.63, 1.38, 10.0], [2.42, 1.59, 6.66], [3.62, 4.86, 2.06], [7.9, 0.3, 6.07], [7.12, 6.03, 1.96], [8.43, 7.7, 9.91], [10.35, 5.75, 8.01], [0.77, 6.06, 0.77], [5.18, 9.21, 3.32], [0.13, 10.17, 0.57], [10.53, 1.85, 8.34], [7.63, 7.63, 6.19], [2.74, 0.99, 3.06], [0.84, 2.61, 1.25], [8.3, 9.0, 2.91], [10.46, 9.39, 7.59], [3.1, 4.19, 8.46]]}}, "density": {"method": "The volume that VASP's r²SCAN+rVV10 gave after the learned potential's quench.", "known_error": "It was 4% from the measured density (root mean square) in 45 oxide glasses and dense films.", "g_per_cm3": 5.17}, "thermal_conductivity": {"method": "Calculated by the harmonic theory of Allen and Feldman, in r²SCAN+rVV10 without spin, by our plane-wave PAW DFT code. That relaxed the cell's atoms again at its volume, to 0.003 eV/Å, and found its force constants by perturbation theory, at 500 eV and Γ. They were interpolated to 4×4×4 wavevectors, with the long-ranged forces of the Born charges. A mode's diffusivity sums its couplings to the others by the heat flux, and we gave that sum's delta function a Gaussian's standard deviation of 1.2 meV, which is four spacings of the lower half of the modes. The modes have Bose–Einstein statistics, and the structure is frozen at every temperature. Anharmonicity, the long free paths of sound waves, any electrons' heat and a film's interfaces are left out.", "known_error": "It usually reads low, and it failed its check on films. For about 55 bulk oxide glasses at room temperature, it gave a median 0.8 of the measured value, and 0.65 to 1.1 for eight in ten. About a quarter of those were measured as diffusivities, which we multiplied by our own heat capacities. For 19 oxide and nitride films the median was 0.8 too, but that range was 0.5 to 1.6, and it predicted the changes between one laboratory's films no better than assuming none. In–Zn and In–Ga–Zn oxides read 0.45 to 0.75, and no oxide of Hf or Zr could be checked. Other temperatures are nearly unchecked, and the cold values can be much lower still, as Si₃N₄'s was at 100 K.", "cautions": ["Some of these results are doubtful; see the notes after them."], "at_300_k_w_per_m_k": 1.01, "along_x_y_and_z_at_300_k_w_per_m_k": [0.997, 1.04, 0.983], "by_temperature_w_per_m_k": {"100 K": 0.492, "150 K": 0.692, "200 K": 0.835, "250 K": 0.936, "300 K": 1.01, "400 K": 1.1, "500 K": 1.15, "600 K": 1.18}, "notes_on_the_results": {"cautions": ["In this cell, some interpolated modes away from Γ are imaginary, and are left out."]}}, "dielectric_response": {"method": "Perturbation theory in r²SCAN+rVV10 by our DFT code, on a shifted 2×2×2 mesh, with the ions' part from the harmonic modes at Γ. One soft mode can dominate that part in a cell.", "known_error": "These weren't themselves checked against measurements. In 356 oxide cells both constants were a median 2% above those of a method in VASP, whose static constant erred by about 25% against measured oxides. That one was 1.6 to 1.8 times too high for five of nine films with much La or Zr, and only 0.4 to 0.6 of the four highest measured constants, those of Nb₂O₅, SrTa₂O₆, LaLuO₃ and a bismuth borate.", "electronic_dielectric_constant": 4.85, "static_dielectric_constant": 31.0, "mean_born_charges_e": {"Nb": 6.04, "O": -2.58, "Zr": 5.45}}, "run_times": ["r²SCAN+rVV10 relaxation, perturbation theory with a field and Allen–Feldman sums in our DFT code (96 atoms): 482 s on 16 vCPUs (AMD EPYC)."]}